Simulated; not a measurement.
{"formula": "CuGaS2", "space_group": "I-42d", "property": "the optical frequencies, with the atoms that move in each", "method": {"name": "lattice dynamics at Γ, starting from the crystal as relaxed in revPBE", "program": "our DFT code", "run_in": "revPBE", "as_run": ["Our DFT code calculated the vibrations at Γ by perturbation theory in revPBE, for the relaxed crystal."], "in_general": "The harmonic frequencies at the zone centre of the primitive cell are calculated in the ground state's own method and magnetic order, for a metal or an insulator. They leave out the longitudinal shift, anharmonicity and the rest of the zone, so they can't show that a crystal is stable. Against 15 or more crystals' measurements, r²SCAN's and HSE06's highest frequency was typically 2 or 3% off, more if soft. Our DFT code gives the force constants, or VASP the forces on displaced atoms, from which our own scripts take them. The scripts impose the crystal's symmetry and the acoustic sum rule, and find the modes."}, "notes": ["Our DFT code calculated the vibrations at Γ by perturbation theory in revPBE, for the relaxed crystal."], "structure": {"cell": {"a": 5.417, "c": 10.72}, "sites": [["Cu", "4a", 0, 0, 0], ["Ga", "4b", 0, 0, 0.5], ["S", "8d", 0.2494, 0.25, 0.125]], "relaxed_in": "revPBE", "starting_structure": "a measured one from the Crystallography Open Database"}, "values": {"lowest_optical_vibration_at_Γ_in_cm⁻¹": 78, "highest_vibration_at_Γ_without_the_longitudinal_shift_in_cm⁻¹": 330}, "notes_on_the_results": {"notes": ["Optical vibrations at Γ in cm⁻¹, each with the element that has the largest share of its kinetic energy: 78 (×2, 79% Cu), 93 (53% Cu), 98 (80% Cu), 111 (×2, 54% Ga), 155 (×2, 45% Ga), 185 (68% Ga), 232 (74% S), 244 (×2, 80% S), 273 (100% S), 282 (100% S), 301 (×2, 66% S), 317 (100% S), 321 (×2, 83% S), 324 (81% S), 330 (84% S). In a polar crystal these are the transverse frequencies.", "Each element's frequency in cm⁻¹, if one of its atoms moved in every primitive cell, all in step, with the other atoms held, as a root mean square over sites and directions: Cu 117, Ga 187 and S 270. The root mean square of all the frequencies at Γ, with the three acoustic ones as zero, is 220 cm⁻¹."]}, "run_times": {"this_calculation": ["Our DFT code, revPBE DFPT Γ-point phonons with their ground state (8 atoms, 245 k-points): 1.8 min on 16 vCPUs (Intel Xeon)."]}}